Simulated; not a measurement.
{"formula": "BaZnIn2Ge", "space_group": "Imm2", "property": "Bader charges", "method": {"name": "r²SCAN, with Bader's analysis of the density", "program": "our DFT code", "known_error": "In our tests on over 100 crystals, our DFT code's and VASP's mean charges of an element differed by 0.01 e in the median, and by about 0.3 e at most, in perchlorates, where our DFT code's match a calculation with all the electrons."}, "notes": ["Sites are numbered by element in the order of the structure's list, and are given only where an element's atoms differ by 0.05 e or more.", "A Bader charge is not an oxidation state: in a salt it's usually smaller, and in an alloy it also counts how the atoms share the space.", "Our own script averages the atoms' charges, and gives any maximum of the density on a bond between two like atoms of a non-metal or metalloid to those atoms.", "Electrons between the atoms, as in an electride, count as an atom's unless the density has a maximum there."], "structure": {"cell": {"a": 4.755, "b": 4.848, "c": 11.329}, "sites": [["Ba", "2a", 0, 0, 0], ["Zn", "2b", 0, 0.5, 0.257], ["In", "2a", 0, 0, 0.6254], ["In", "2b", 0, 0.5, 0.7586], ["Ge", "2a", 0, 0, 0.3863]], "relaxed_in": "r²SCAN", "starting_structure": "a calculated one from the Alexandria database"}, "values": {"mean_charges_e": {"Ba": 1.26, "Zn": -0.09, "In": -0.16, "Ge": -0.84}, "charges_of_unlike_sites_e": {"In1": -0.32, "In2": 0.0}, "mean_basin_volumes_Å3": {"Ba": 28.2, "Zn": 21.0, "In": 26.7, "Ge": 28.0}}, "ground_state": {"method": "r²SCAN", "program": "our DFT code", "energy_above_hull_meV_per_atom": 72, "magnetic_order": "none"}, "run_times": {"this_property": ["Our DFT code, r²SCAN single point with Bader charges (5 atoms, 768 k-points): 59 s on 4 vCPUs (Intel Xeon)."]}}